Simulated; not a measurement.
{"formula": "Pd2TiIn", "space_group": "Fm-3m", "property": "relaxed structure and ground state", "method": {"name": "PBEsol", "program": "dft", "in_general": "The crystal is relaxed with density functional theory in a plane-wave PAW code, using PBEsol, a GGA functional, with spin. DFT starts from a learned potential's guess (PET-MAD or PET-OMat) where that lies near the starting structure, and from the starting structure too where the guess goes far. A few collinear magnetic orders are tried wherever a moment survives, and the relaxation keeps the starting symmetry unless such an order lowers it. All this is at 0 K, for perfectly ordered crystals, without zero-point energy, spin–orbit coupling, a Hubbard U or long-range dispersion forces."}, "structure": {"cell": {"a": 6.36}, "sites": [["Pd", "8c", 0.25, 0.25, 0.25], ["Ti", "4a", 0, 0, 0], ["In", "4b", 0.5, 0.5, 0.5]], "relaxed_in": "PBEsol", "starting_structure": "a calculated one from the Materials Cloud three-dimensional crystals database, as copied in the data set Massive Atomic Diversity", "before_relaxation": {"space_group": "Fm-3m", "cell": {"a": 6.359}, "sites": [["Pd", "8c", 0.25, 0.25, 0.25], ["Ti", "4a", 0, 0, 0], ["In", "4b", 0.5, 0.5, 0.5]]}}, "values": {"volume_Å3_per_atom": 16.08, "density_g_per_cm3": 9.69, "formation_energy_eV_per_atom": -0.604, "band_gap_eV": 0.0, "magnetic_order": "none"}, "notes_on_the_results": {"notes": ["Relaxed Pd₂TiIn: space group Fm-3m, 4 atoms in the primitive cell, 16.08 Å³ per atom, 9.69 g/cm³", "Neighbours: Pd has 4 Ti at 2.75 Å, 4 In at 2.75 Å and 6 Pd at 3.18 Å. Ti has 8 Pd at 2.75 Å and 6 In at 3.18 Å. In has 8 Pd at 2.75 Å and 6 Ti at 3.18 Å.", "Formation energy: −0.604 eV per atom, from fcc Pd (space group Fm-3m), ω-Ti (space group P6/mmm; PBEsol puts this form 14 meV per atom lower than hcp Ti) and tetragonal In (space group I4/mmm).", "Magnetism: no moments. No lower state came from starting with parallel or opposed spins. The first, coarse run had moments, which died in the relaxation.", "Band gap (PBEsol): none, so it is a metal. The density of states at the Fermi level, averaged over about 0.1 eV, is 0.87 per eV per atom."]}, "run_times": {"this_calculation": ["PBEsol single point, 12 runs: from 3 s (4 atoms, 5×5×5 k-mesh, spin-polarised) to 12 s (8 atoms, 256 k-points, spin-polarised, light settings) on 4 vCPUs, summing to 76 s.", "PBEsol relaxation, 3 runs (4 atoms, 4 steps): from 5 s (8×8×8 k-mesh, spin-polarised) to 13 s (15×15×15 k-mesh) on 4 vCPUs (AMD EPYC), summing to 24 s.", "PBEsol single point with band energies (4 atoms, 9×9×9 k-mesh, bands at 132 k-points): 4 s on 4 vCPUs (AMD EPYC).", "Together these used 6.9 vCPU-minutes."]}}